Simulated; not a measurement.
{"formula": "Ag2ZnGeS4", "space_group": "I-4", "property": "pair of antisites", "of": {"defect": "Ag and Zn on each other's sites", "charge": 0}, "method": {"name": "r²SCAN supercell, relaxed in a fixed cell", "program": "dft", "known_error": "It wasn't checked against measurement; in our tests larger cells changed it by up to 0.52 eV, and may change it by more where the two atoms aren't neighbours or leave their sites."}, "notes": ["Two nearby atoms of unlike elements, from among Ag, Ge and Zn, were exchanged in a supercell of 64 atoms that repeats every 11.5 Å, and all atoms were relaxed in the fixed cell.", "Only the neutral defect was calculated, though in a crystal with a gap a charged one may cost less.", "An element's sites are numbered in the order in which the structure lists them.", "The remaining notes are on the crystal's structure and ground state.", "r²SCAN puts Cu's and Ag's filled d levels too high, so such a compound's gap is typically 0.6 to 1.1 eV too narrow, and can close."], "structure": {"cell": {"a": 5.743, "c": 10.414}, "sites": [["Ag", "2a", 0, 0, 0], ["Ag", "2c", 0, 0.5, 0.25], ["Zn", "2b", 0, 0, 0.5], ["Ge", "2d", 0, 0.5, 0.75], ["S", "8g", 0.2101, 0.2598, 0.6275]], "relaxed_in": "r²SCAN", "starting_structure": "a calculated one from the Materials Project"}, "values": {"energy_to_exchange_two_nearby_atoms_eV": 0.57}, "ground_state": {"method": "r²SCAN", "program": "dft", "energy_above_hull_meV_per_atom": 0, "magnetic_order": "none"}, "notes_on_the_results": {"notes": ["The cheapest pair is Ag1–Zn (4.06 Å), whose exchange takes 0.57 eV.", "The mean distance to the atoms that were nearest to each site goes from 2.54 to 2.37 Å with Zn on Ag1's site (4 S) and from 2.33 to 2.49 Å with Ag on Zn's site (4 S).", "The crystal's gap in r²SCAN is 1.45 eV, and the swap leaves no level deep in it, and no free electrons or holes.", "A learned potential (PET-OMat) gave DFT its first guesses, and found no other low minimum by pushing the atoms around this pair, leaving aside any in which it goes back. Also relaxed: Ag2–Zn (3.88 Å), 0.27 eV higher; Ge–Zn (3.88 Å), 0.77 eV higher. Further pairs were relaxed only with that potential, which puts Ag2–Ge (4.06 Å) and Ag1–Ge (3.88 Å) higher, though it can misrank them."]}, "run_times": {"this_property": ["The learned potential PET-OMat, relaxations of a supercell with an antisite pair (64 atoms, 5 defect positions): 36 s on 16 vCPUs (AMD EPYC).", "r²SCAN relaxation in a fixed cell, 4 runs (64 atoms, 9 k-points): from 33 s (4 steps) to 44 s (5 steps) on 16 vCPUs (AMD EPYC), summing to 2.5 min.", "r²SCAN single point, 7 runs (64 atoms): from 35 s to 53 s (both of those: 9 k-points, spin-polarised) on 16 vCPUs (AMD EPYC), summing to 5.2 min.", "r²SCAN single point, 2 runs (8 atoms): 8 s (72 k-points) and 9 s (128 k-points) on 4 vCPUs (AMD EPYC).", "Together these used 2.2 vCPU-hours.", "Its runs, timed or not, include those on the perfect crystal."]}}